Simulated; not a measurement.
{"formula": "Ti3Mn2Ga3", "space_group": "P-62m", "property": "Bader charges", "method": {"name": "r²SCAN, with Bader's analysis of the density", "program": "our DFT code", "known_error": "In our tests on over 100 crystals, our DFT code's and VASP's mean charges of an element differed by 0.01 e in the median, and by about 0.3 e at most, in perchlorates, where our DFT code's match a calculation with all the electrons."}, "notes": ["A Bader charge is not an oxidation state: in a salt it's usually smaller, and in an alloy it also counts how the atoms share the space.", "Our own script averages the atoms' charges, and gives any maximum of the density on a bond between two like atoms of a non-metal or metalloid to those atoms.", "Electrons between the atoms, as in an electride, count as an atom's unless the density has a maximum there.", "The remaining notes are on the crystal's structure and ground state.", "r²SCAN can give a metal moments that are too large, or that the real one lacks, and can choose the wrong order."], "structure": {"cell": {"a": 6.702, "c": 3.171}, "sites": [["Ti", "3f", 0.4117, 0, 0], ["Mn", "2d", "1/3", "2/3", 0.5], ["Ga", "3g", 0.7623, 0, 0.5]], "relaxed_in": "r²SCAN", "starting_structure": "a calculated one from the Alexandria database"}, "values": {"mean_charges_e": {"Ti": 1.15, "Mn": -0.75, "Ga": -0.65}, "mean_basin_volumes_Å3": {"Ti": 11.1, "Mn": 16.2, "Ga": 19.2}}, "ground_state": {"method": "r²SCAN", "program": "our DFT code", "energy_above_hull_meV_per_atom": 109, "magnetic_order": "ferrimagnetic"}, "run_times": {"this_property": ["Our DFT code, r²SCAN single point with Bader charges (8 atoms, 1,024 k-points, spin-polarised): 3.8 min on 4 vCPUs (Intel Xeon)."]}}